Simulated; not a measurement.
{"material": "LaSn₃ on InGaAs₂(001)", "family": "metallic compounds on III–V and II–VI semiconductors", "design": {"semiconductor": "InGaAs2", "face": "(001)", "contact": "LaSn3"}, "name": "LaSn₃ on InGaAs₂(001)", "semiconductor": "InGaAs2", "semiconductor_face": "(001)", "contact": "LaSn3", "contact_structure": "relaxed from COD 5910073", "contact_space_group": "Pm-3m", "spin": "none, so any magnetic order is left out", "terminating_element": null, "segregated_element": null, "method": "Periodic cells of alternating semiconductor and contact, each with two interfaces and its own orientation of the contact, which takes the strain. The learned potential PET-MAD chose each cell's endings and arrangement. Our DFT code then relaxed all but the semiconductor's middle in r²SCAN (PAW, 480 eV). A barrier joins r²SCAN's Fermi level to the bulk's HSE06 band edges through the electrostatic potential in that middle, with spin–orbit coupling in the valence edge. It and the interface energy are means of the cell's two interfaces. The interface energy is against the bulk semiconductor and the strained contact, whose strain energy is the learned potential's, at the chemical potentials given, which are in the middle of any range that is left free, and against the pure element for any added atoms. That with no reservoir has each cell at the potentials that favour it least, of those that the two crystals allow with the difference between the two mixed elements held as given. A relaxation has settled once its forces are under 0.12 eV/Å and the next step promises under 0.03 eV, or once they are under 0.35 eV/Å and two steps have gained under 0.03 eV.", "check_against_measurements": {"summary": "This method failed its comparison with measurements on such contacts. Against 47 published barriers of cleanly laid contacts on III–V crystals, nearly all pure metals and two on an antimony-covered face, it was 0.30 eV off (root mean square), and 0.19 eV too low on average. The difference between two contacts on one crystal was 0.22 eV off, which is worse than the 0.17 eV of predicting none, though the difference between two semiconductors under one metal did beat that. These compounds, the ordered alloys and interface energies are unchecked. So these values are this method's, and aren't known to be a real contact's.", "properties": {}}, "notes": ["arsenic's chemical potential is against its layers as r²SCAN relaxed them, which lie much further apart than in grey arsenic", "every interface is clean and at 0 K; the search lets the outer 3 to 4 Å of each crystal mix, which for a reactive metal can take up most or all of the contact, as that may be only 11 Å thick", "the search is short and can miss the lowest arrangement, and the barriers have no image lowering or band bending", "the k-mesh is shifted to leave out the zone's centre, so states at a band's very edge aren't sampled; a negative barrier means that the Fermi level lies in the band, and its size is rough", "VASP supplied the band edges' small steps from the k-mesh to the true extrema, and the spin–orbit shift", "the two mixed elements' chemical potentials differ as the energies of formation of InAs and GaAs do, or as nearly as the contact allows", "InGaAs₂ is an ordered crystal, which stands for the alloy with equal parts"], "caution": "Some of these results are doubtful; see the notes after them.", "electron_barrier_eV": -0.45, "hole_barrier_eV": 0.97, "hse06_band_gap_eV": 0.52, "interface_energy_J_per_m2": -0.15, "interface_energy_with_no_reservoir_J_per_m2": 0.84, "values_are": "means over the cells", "cells_without_a_result": 0, "barrier_standard_error_eV": 0.16, "barrier_standard_error_is": "from the difference between a cell's two interfaces", "chemical_potentials_against_the_elements_eV": {"In": -0.36, "Ga": -0.49, "As": -0.36, "La": -1.31, "Sn": -0.44}, "cells": [{"contact_face": "(100)", "contact_strains_percent": [-3.2, -3.2], "area_angstrom2": 86.3, "formula": "As45Ga20In20La19Sn37", "electron_barrier_eV": -0.45, "hole_barrier_eV": 0.97, "interface_energy_J_per_m2": -0.15, "rough_electron_barriers_at_the_semiconductors_upper_and_lower_faces_from_the_field_in_its_middle_eV": [-0.29, -0.62], "k_mesh": [4, 4, 1], "largest_force_eV_per_angstrom": 0.053, "relaxation_settled": true, "thickest_mixed_layer_angstrom": 1.1, "contact_atoms": 56, "contact_atoms_over_3.6_angstrom_from_the_semiconductors": 41, "structure_from_the_learned_potential": {"lattice_angstrom": [[4.154, 8.308, 0.0], [-8.308, 4.154, 0.0], [-3.672, 2.457, 43.388]], "species": ["Sn", "Sn", "Sn", "Sn", "Sn", "Sn", "Sn", "Sn", "Sn", "La", "La", "La", "La", "La", "As", "As", "As", "As", "As", "In", "In", "In", "In", "In", "As", "As", "As", "As", "As", "Ga", "Ga", "Ga", "Ga", "Ga", "As", "As", "As", "As", "As", "In", "In", "In", "In", "In", "As", "As", "As", "As", "As", "Ga", "Ga", "Ga", "Ga", "Ga", "As", "As", "As", "As", "As", "In", "In", "In", "In", "In", "As", "As", "As", "As", "As", "Ga", "Ga", "Ga", "Ga", "Ga", "As", "As", "As", "As", "As", "In", "In", "In", "In", "In", "As", "As", "As", "As", "As", "Ga", "Ga", "Ga", "Ga", "La", "As", "La", "As", "As", "As", "As", "Ga", "La", "La", "Sn", "Sn", "La", "La", "Sn", "Sn", "Sn", "Sn", "Sn", "Sn", "Sn", "Sn", "Sn", "Sn", "La", "La", "La", "La", "Sn", "Sn", "Sn", "Sn", "Sn", "Sn", "Sn", "Sn", "Sn", "Sn", "Sn", "Sn", "La", "La", "La", "La", "Sn", "Sn", "Sn", "Sn"], "cartesian_positions_angstrom": [[0.379, 7.148, -16.319], [-0.927, 10.751, -16.314], [-3.203, 5.836, -16.314], [-4.509, 9.425, -16.3], [1.02, 4.152, -15.825], [3.157, 8.278, -15.821], [-2.08, 3.067, -15.807], [-6.207, 5.21, -15.806], [-2.058, 8.3, -14.795], [0.008, 2.08, -13.287], [0.001, 6.189, -13.168], [-4.126, 10.44, -13.164], [-4.186, 6.257, -13.17], [-4.11, 2.068, -13.163], [-2.078, 4.186, -12.12], [-6.217, 4.14, -12.11], [2.063, 8.307, -12.118], [-6.205, 8.326, -12.116], [-2.071, 8.316, -11.948], [-2.071, 2.088, -10.296], [-6.223, 6.251, -10.292], [2.081, 6.245, -10.274], [-2.078, 6.171, -10.223], [-2.066, 10.47, -10.217], [-4.126, 2.093, -8.675], [-4.167, 6.227, -8.674], [-4.162, 10.402, -8.676], [0.016, 6.226, -8.678], [0.006, 2.083, -8.711], [-4.151, 4.16, -7.272], [-4.151, 8.315, -7.291], [-0.005, 0.015, -7.292], [0.012, 4.15, -7.292], [0.004, 8.314, -7.292], [-6.236, 4.154, -5.941], [2.084, 4.151, -5.941], [2.078, 8.311, -5.941], [-2.065, 4.154, -5.941], [-2.073, 8.309, -5.946], [-2.077, 10.385, -4.323], [-6.231, 6.231, -4.323], [2.077, 6.231, -4.323], [-2.077, 2.077, -4.323], [-2.077, 6.231, -4.323], [-4.154, 2.077, -2.726], [-4.154, 6.231, -2.726], [-4.154, 10.385, -2.726], [0.0, 2.077, -2.726], [0.0, 6.231, -2.726], [-4.154, 4.154, -1.363], [-4.154, 8.308, -1.363], [0.0, 0.0, -1.363], [0.0, 4.154, -1.363], [0.0, 8.308, -1.363], [-6.231, 4.154, 0.0], [2.077, 4.154, 0.0], [2.077, 8.308, 0.0], [-2.077, 4.154, 0.0], [-2.077, 8.308, 0.0], [-2.077, 10.385, 1.597], [-6.231, 6.231, 1.597], [2.077, 6.231, 1.597], [-2.077, 2.077, 1.597], [-2.077, 6.231, 1.597], [-4.154, 2.077, 3.195], [-4.154, 6.231, 3.195], [-4.154, 10.385, 3.195], [0.0, 2.077, 3.195], [0.0, 6.231, 3.195], [-4.154, 4.154, 4.557], [-4.154, 8.308, 4.557], [0.0, 0.0, 4.557], [0.0, 4.154, 4.557], [0.0, 8.308, 4.557], [-6.237, 4.103, 5.934], [2.1, 4.146, 5.933], [2.083, 8.315, 5.962], [-2.096, 4.136, 5.924], [-2.081, 8.348, 5.926], [-2.11, 6.25, 7.442], [-6.246, 6.193, 7.472], [2.163, 6.218, 7.525], [-2.088, 2.091, 7.559], [-2.139, 10.374, 7.601], [-0.009, 6.256, 8.997], [0.024, 2.104, 9.081], [-4.15, 6.114, 9.072], [-0.028, 10.374, 9.292], [-4.192, 10.397, 9.315], [-0.041, 4.243, 10.335], [-4.322, 8.125, 10.435], [-0.113, 8.1, 10.544], [-3.876, 4.294, 10.715], [-2.162, 10.482, 11.421], [1.952, 4.267, 11.852], [-0.218, 1.34, 11.878], [-2.284, 7.612, 11.964], [-1.875, 3.833, 12.032], [1.318, 8.134, 12.479], [-5.573, 4.818, 12.507], [3.12, 6.453, 12.636], [-0.379, 5.759, 13.792], [-4.817, 7.476, 14.176], [-1.717, 8.727, 14.51], [-3.558, 4.527, 14.666], [-2.742, 1.4, 15.022], [-6.805, 3.485, 15.057], [0.373, 2.501, 15.072], [2.55, 6.482, 15.412], [-2.534, 6.629, 16.851], [-5.572, 5.608, 17.172], [-1.592, 3.636, 17.178], [1.484, 4.389, 17.226], [0.385, 7.583, 17.285], [-3.618, 9.56, 17.281], [-4.744, 2.406, 17.39], [-0.528, 0.477, 17.385], [-6.798, 3.512, 19.731], [-2.613, 1.413, 19.756], [-4.682, 7.611, 19.708], [-0.568, 5.557, 19.7], [0.49, 2.448, 20.013], [-3.67, 4.512, 19.734], [2.562, 6.586, 19.71], [-1.571, 8.698, 19.986], [-5.687, 5.528, 22.191], [-1.63, 3.508, 22.202], [-3.712, 9.743, 22.21], [0.545, 7.61, 22.216], [-0.57, 0.31, 22.234], [-4.684, 2.488, 22.189], [1.561, 4.579, 22.211], [-2.642, 6.543, 22.21], [-6.717, 3.486, 24.636], [-2.636, 1.46, 24.637], [-4.703, 7.586, 24.625], [-0.593, 5.557, 24.64], [0.49, 2.443, 24.446], [-3.66, 4.526, 25.418], [2.575, 6.6, 25.248], [-1.587, 8.673, 24.456]]}, "structure_relaxed_in_r2scan": {"lattice_angstrom": [[4.154, 8.308, 0.0], [-8.308, 4.154, 0.0], [-3.678, 2.442, 43.493]], "species": ["Sn", "Sn", "Sn", "Sn", "Sn", "Sn", "Sn", "Sn", "Sn", "La", "La", "La", "La", "La", "As", "As", "As", "As", "As", "In", "In", "In", "In", "In", "As", "As", "As", "As", "As", "Ga", "Ga", "Ga", "Ga", "Ga", "As", "As", "As", "As", "As", "In", "In", "In", "In", "In", "As", "As", "As", "As", "As", "Ga", "Ga", "Ga", "Ga", "Ga", "As", "As", "As", "As", "As", "In", "In", "In", "In", "In", "As", "As", "As", "As", "As", "Ga", "Ga", "Ga", "Ga", "Ga", "As", "As", "As", "As", "As", "In", "In", "In", "In", "In", "As", "As", "As", "As", "As", "Ga", "Ga", "Ga", "Ga", "La", "As", "La", "As", "As", "As", "As", "Ga", "La", "La", "Sn", "Sn", "La", "La", "Sn", "Sn", "Sn", "Sn", "Sn", "Sn", "Sn", "Sn", "Sn", "Sn", "La", "La", "La", "La", "Sn", "Sn", "Sn", "Sn", "Sn", "Sn", "Sn", "Sn", "Sn", "Sn", "Sn", "Sn", "La", "La", "La", "La", "Sn", "Sn", "Sn", "Sn"], "cartesian_positions_angstrom": [[0.339, 7.188, -16.34], [-0.918, 10.737, -16.35], [-3.243, 5.848, -16.336], [-4.49, 9.406, -16.321], [1.011, 4.147, -15.914], [3.155, 8.288, -15.92], [-2.065, 3.06, -15.864], [-6.239, 5.216, -15.857], [-2.064, 8.299, -14.811], [0.008, 2.071, -13.319], [0.021, 6.167, -13.2], [-4.148, 10.449, -13.195], [-4.179, 6.237, -13.176], [-4.115, 2.073, -13.174], [-2.078, 4.175, -12.096], [-6.216, 4.136, -12.08], [2.074, 8.298, -12.086], [-6.21, 8.324, -12.082], [-2.066, 8.313, -11.961], [-2.069, 2.082, -10.281], [-6.228, 6.235, -10.277], [2.08, 6.234, -10.259], [-2.085, 6.173, -10.226], [-2.063, 10.447, -10.219], [-4.129, 2.09, -8.644], [-4.17, 6.223, -8.642], [-4.159, 10.393, -8.651], [0.008, 6.227, -8.653], [0.004, 2.08, -8.675], [-4.152, 4.156, -7.264], [-4.152, 8.307, -7.283], [-0.007, 0.009, -7.285], [0.011, 4.15, -7.284], [0.002, 8.312, -7.285], [-6.238, 4.153, -5.927], [2.082, 4.153, -5.926], [2.075, 8.31, -5.926], [-2.066, 4.156, -5.926], [-2.074, 8.309, -5.931], [-2.077, 10.385, -4.323], [-6.231, 6.231, -4.323], [2.077, 6.231, -4.323], [-2.077, 2.077, -4.323], [-2.077, 6.231, -4.323], [-4.154, 2.077, -2.726], [-4.154, 6.231, -2.726], [-4.154, 10.385, -2.726], [0.0, 2.077, -2.726], [0.0, 6.231, -2.726], [-4.154, 4.154, -1.363], [-4.154, 8.308, -1.363], [0.0, 0.0, -1.363], [0.0, 4.154, -1.363], [0.0, 8.308, -1.363], [-6.231, 4.154, 0.0], [2.077, 4.154, 0.0], [2.077, 8.308, 0.0], [-2.077, 4.154, 0.0], [-2.077, 8.308, 0.0], [-2.077, 10.385, 1.597], [-6.231, 6.231, 1.597], [2.077, 6.231, 1.597], [-2.077, 2.077, 1.597], [-2.077, 6.231, 1.597], [-4.154, 2.077, 3.195], [-4.154, 6.231, 3.195], [-4.154, 10.385, 3.195], [0.0, 2.077, 3.195], [0.0, 6.231, 3.195], [-4.154, 4.154, 4.557], [-4.154, 8.308, 4.557], [0.0, 0.0, 4.557], [0.0, 4.154, 4.557], [0.0, 8.308, 4.557], [-6.233, 4.097, 5.904], [2.099, 4.146, 5.916], [2.084, 8.328, 5.943], [-2.093, 4.129, 5.911], [-2.079, 8.354, 5.91], [-2.106, 6.249, 7.428], [-6.228, 6.179, 7.459], [2.185, 6.225, 7.51], [-2.081, 2.093, 7.582], [-2.119, 10.381, 7.602], [0.005, 6.286, 8.95], [0.057, 2.097, 9.054], [-4.139, 6.09, 9.053], [-0.022, 10.396, 9.277], [-4.168, 10.408, 9.272], [-0.004, 4.261, 10.262], [-4.295, 8.123, 10.372], [-0.128, 8.104, 10.531], [-3.836, 4.307, 10.74], [-2.157, 10.514, 11.431], [2.003, 4.314, 11.757], [-0.191, 1.346, 11.896], [-2.277, 7.606, 11.895], [-1.786, 3.885, 11.941], [1.334, 8.184, 12.434], [-5.54, 4.847, 12.524], [3.13, 6.498, 12.547], [-0.43, 5.828, 13.78], [-4.826, 7.528, 14.146], [-1.747, 8.786, 14.416], [-3.604, 4.569, 14.824], [-2.788, 1.409, 15.027], [-6.837, 3.5, 15.045], [0.371, 2.563, 15.108], [2.531, 6.484, 15.344], [-2.516, 6.684, 16.967], [-5.561, 5.605, 17.186], [-1.615, 3.618, 17.272], [1.462, 4.416, 17.269], [0.428, 7.548, 17.316], [-3.674, 9.601, 17.309], [-4.785, 2.375, 17.386], [-0.55, 0.471, 17.378], [-6.809, 3.504, 19.758], [-2.619, 1.393, 19.792], [-4.704, 7.613, 19.76], [-0.539, 5.544, 19.795], [0.477, 2.438, 19.982], [-3.668, 4.505, 19.8], [2.563, 6.594, 19.747], [-1.587, 8.675, 19.87], [-5.683, 5.508, 22.251], [-1.659, 3.5, 22.263], [-3.714, 9.72, 22.263], [0.498, 7.619, 22.254], [-0.564, 0.334, 22.258], [-4.722, 2.427, 22.238], [1.526, 4.526, 22.273], [-2.642, 6.566, 22.274], [-6.76, 3.466, 24.699], [-2.642, 1.417, 24.707], [-4.726, 7.592, 24.704], [-0.582, 5.545, 24.717], [0.477, 2.432, 24.551], [-3.672, 4.501, 25.322], [2.56, 6.573, 25.025], [-1.603, 8.652, 24.578]]}}], "notes_on_the_results": {"notes": ["in cell 1 the two interfaces together are rich in the semiconductor's anions, as the search could choose among a face's endings and add atoms; a real contact with fewer to draw on could have another barrier", "at electron barriers under 0.17 eV the Fermi level is inside r²SCAN's own conduction band, whose electrons may hold the barrier up", "a negative interface energy may mean that the two crystals gain by reacting, or may come from where a free chemical potential was put in its range. The barrier is that of the arrangements found, and another search could give a different one", "the search could add or remove atoms at the chemical potentials given, as if from a reservoir, and the interface energy includes what that gained; had the two crystals been their only source, with pure elements left over or the alloy's proportions shifted, the same cells would give 0.84 J/m², or less if those elements reacted in turn", "along (001) this ordered alloy is a stack of pure planes, and the search tried only three of each face's four endings, so which parent compound's layer meets the contact, and a surplus of up to a plane, may come from that limit or from only a slight preference", "the calculated gap is 0.2 to 0.4 eV narrower than the measured one"]}, "run_times": ["structure search with the learned potential PET-MAD, 2 runs (141 to 148 atoms): 573 to 665 s each on 16 vCPUs (AMD EPYC).", "r²SCAN relaxation in our DFT code (141 atoms): 250 s on 16 vCPUs (AMD EPYC).", "r²SCAN single point in our DFT code (141 atoms): 494 s on 60 vCPUs (AMD EPYC)."]}